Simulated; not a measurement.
{"formula": "SrY3Pt8", "space_group": "P3m1", "property": "relaxed structure and formation energy", "method": {"name": "r²SCAN", "program": "our DFT code", "known_error": "On alloys and other crystals with few anions or none in our tests, it missed measured formation enthalpies by 0.05 eV per atom and volumes by 1.5% on average. Its competing phases and elements may have used any of our builds. Put on one zero, their energies agreed within 0.13 meV per atom in nine of ten, but about one magnetic run in fifty ended in another state."}, "notes": ["A learned potential took the relaxation's first steps, and DFT finished it. No distortion of lower symmetry was looked for, except any that an order of spins or orbitals brings, so the crystal may be unstable against one.", "The values with spin–orbit coupling rest on a further run, with no atom moved. All the others leave it out. In our tests on six compounds, our DFT code and VASP differed by 0.01 eV per atom on average in the coupling's effect on the formation energy.", "The hull is built from a list of measured and predicted phases of these elements, in the same method. Most of those were relaxed by a learned potential and then loosely by DFT, which in a few left the potential's cell as it was.", "In our tests the cohesive energies of 22 transition metals missed by 0.4 eV per atom on average, and a compound carries its elements' errors in proportion.", "The states at the Fermi level are averaged over about 0.1 eV.", "A label such as Y1 counts that element's sites, in the structure's order.", "The formation energy is relative to fcc Sr (ferromagnetic in r²SCAN, unlike the real metal; the moments lower that metal by about 8 meV per Sr atom), hcp Y (ferromagnetic in r²SCAN, unlike the real metal; the moments lower that metal by about 40 meV per Y atom) and fcc Pt.", "Our list of phases has no other structure of this formula, so none was compared."], "structure": {"cell": {"a": 5.449, "c": 8.888}, "sites": [["Sr", "1a", 0, 0, 0], ["Y", "1a", 0, 0, 0.37], ["Y", "1b", "1/3", "2/3", 0.5024], ["Y", "1b", "1/3", "2/3", 0.8706], ["Pt", "1c", "2/3", "1/3", 0.4358], ["Pt", "1c", "2/3", "1/3", 0.9361], ["Pt", "3d", 0.4976, 0.5024, 0.1911], ["Pt", "3d", 0.8351, 0.1649, 0.6817]], "relaxed_in": "r²SCAN", "before_relaxation": {"source": "a calculated one from the Alexandria database", "space_group": "P3m1", "cell": {"a": 5.489, "c": 8.945}, "sites": [["Sr", "1a", 0, 0, 0], ["Y", "1a", 0, 0, 0.369], ["Y", "1b", "1/3", "2/3", 0.502], ["Y", "1b", "1/3", "2/3", 0.8709], ["Pt", "1c", "2/3", "1/3", 0.4356], ["Pt", "1c", "2/3", "1/3", 0.9359], ["Pt", "3d", 0.4973, 0.5027, 0.1908], ["Pt", "3d", 0.8354, 0.1646, 0.6817]]}}, "values": {"formation_energy_eV_per_atom": -1.039, "energy_above_hull_meV_per_atom": 110, "cohesive_energy_eV_per_atom": 6.01, "band_gap_eV": 0.0, "states_at_fermi_level_per_eV_per_atom": 0.57, "unenhanced_sommerfeld_coefficient_mJ_per_K2_per_mol_of_atoms": 1.34, "density_g_per_cm3": 13.92, "volume_Å3_per_atom": 19.04, "magnetic_order": "none", "formation_energy_with_spin_orbit_eV_per_atom": -1.02, "band_gap_with_spin_orbit_eV": 0.0, "states_at_fermi_level_with_spin_orbit_per_eV_per_atom": 0.58, "dimensions_of_bonding": 3, "is_polar": true, "nearest_neighbours_Å": {"Pt–Pt": 2.69, "Y–Pt": 3.15, "Sr–Pt": 3.2}, "neighbours": {"Sr": "12 Pt (3 at 3.20, 6 at 3.21 and 3 at 3.23 Å) and 4 Y (1 at 3.29 and 3 at 3.35 Å)", "Y1": "12 Pt (6 at 3.15, 3 at 3.18 and 3 at 3.20 Å), 1 Sr at 3.29 Å and 3 Y at 3.36 Å", "Y2": "12 Pt (6 at 3.16, 3 at 3.17 and 3 at 3.20 Å) and 4 Y (1 at 3.27 and 3 at 3.36 Å)", "Y3": "12 Pt (9 at 3.20 and 3 at 3.24 Å), 1 Y at 3.27 Å and 3 Sr at 3.35 Å", "Pt1": "6 Pt at 2.70 Å and 6 Y at 3.20 Å [icosahedron]", "Pt2": "6 Pt (3 at 2.76 and 3 at 2.77 Å), 3 Sr at 3.20 Å and 3 Y at 3.20 Å [icosahedron]", "Pt3": "6 Pt at 2.69 to 2.77 Å, 4 Y (2 at 3.15, 1 at 3.17 and 1 at 3.24 Å) and 2 Sr at 3.21 Å [icosahedron]", "Pt4": "6 Pt (3 at 2.70, 2 at 2.75 and 1 at 2.76 Å), 5 Y (2 at 3.16, 1 at 3.18 and 2 at 3.20 Å) and 1 Sr at 3.23 Å [icosahedron]"}, "lowest_mixture_of_other_formulas": [{"formula": "YPt2", "space_group": "Cmcm", "share_of_atoms": 0.75, "formation_energy_eV_per_atom": -1.216, "structure_is_from": "our own calculations"}, {"formula": "SrPt2", "space_group": "Fd-3m", "share_of_atoms": 0.25, "formation_energy_eV_per_atom": -0.946, "structure_is_from": "the Materials Project"}], "energy_above_that_mixture_meV_per_atom": 110}, "notes_on_the_results": {"notes": ["The YPt₂ in the mixture lies 45 meV per atom below a measured form, which is in space group Fd-3m (COD 2310882).", "No lower state came from starting with parallel or opposed spins."]}, "run_times": {"relaxation_and_ground_state": ["The learned potential PET-MAD, first guess at the structure, which DFT may not use (12 atoms): 12 s on 4 vCPUs (AMD EPYC).", "Our DFT code, r²SCAN single point, 9 runs (12 atoms): from 31 s (75 k-points, spin-polarised) to 66 s (450 k-points) on 4 vCPUs (Intel Xeon), summing to 7.0 min.", "Our DFT code, r²SCAN single point, 3 runs (spin-polarised, light settings): from 16 s (12 atoms, 196 k-points) to 26 s (24 atoms, 98 k-points) on 16 vCPUs (Intel Xeon), summing to 62 s.", "Our DFT code, r²SCAN relaxation (12 atoms, 240 k-points, 5 steps): 21 s on 16 vCPUs (Intel Xeon).", "Our DFT code, r²SCAN single point with band energies (12 atoms, 243 k-points, bands at 139 k-points): 13 s on 16 vCPUs (AMD EPYC).", "Our DFT code, r²SCAN single point with density of states (12 atoms, 108 k-points, 864-point k-mesh for the density of states): 16 s on 16 vCPUs (Intel Xeon).", "Our DFT code, r²SCAN+SOC single point with density of states (12 atoms, 108 k-points, 864-point k-mesh for the density of states): 36 s on 16 vCPUs (AMD EPYC).", "Together these used 68 vCPU-minutes."]}}